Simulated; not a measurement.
{"formula": "Ir2Al8Si", "space_group": "C2/m", "property": "relaxed structure and formation energy", "method": {"name": "r²SCAN", "program": "dft", "known_error": "On alloys and other crystals with few anions or none in our tests, it missed measured formation enthalpies by 0.05 eV per atom and volumes by 1.5% on average. Its competing phases and elements may have used any of our builds. Put on one zero, their energies agreed within 0.13 meV per atom in nine of ten, but about one magnetic run in fifty ended in another state."}, "notes": ["A learned potential took the relaxation's first steps, and DFT finished it. No distortion of lower symmetry was looked for, except any that an order of spins or orbitals brings, so the crystal may be unstable against one.", "The values with spin–orbit coupling rest on a further run, with no atom moved. All the others leave it out.", "The hull is built from a list of measured and predicted phases of these elements, in the same method. Most of those were relaxed by a learned potential and then loosely by DFT, which in a few left the potential's cell as it was.", "In our tests the cohesive energies of 22 transition metals missed by 0.4 eV per atom on average, and a compound carries its elements' errors in proportion.", "The states at the Fermi level are averaged over about 0.1 eV.", "A label such as Al1 counts that element's sites, in the structure's order.", "The formation energy is relative to fcc Ir, fcc Al and diamond Si.", "Our list of phases has no other structure of this formula, so none was compared."], "structure": {"cell": {"a": 6.921, "b": 14.112, "c": 4.681, "beta": 132.64}, "sites": [["Ir", "4g", 0, 0.3426, 0], ["Al", "4h", 0, 0.1006, 0.5], ["Al", "4i", 0.4398, 0, 0.1896], ["Al", "8j", 0.2476, 0.3159, 0.7442], ["Si", "2a", 0, 0, 0]], "relaxed_in": "r²SCAN", "before_relaxation": {"source": "a calculated one from the Alexandria database", "space_group": "C2/m", "cell": {"a": 6.952, "b": 14.245, "c": 4.744, "beta": 133.02}, "sites": [["Ir", "4g", 0, 0.343, 0], ["Al", "4h", 0, 0.0997, 0.5], ["Al", "4i", 0.4444, 0, 0.1941], ["Al", "8j", 0.2478, 0.3151, 0.7444], ["Si", "2a", 0, 0, 0]]}}, "values": {"formation_energy_eV_per_atom": -0.492, "energy_above_hull_meV_per_atom": 54, "cohesive_energy_eV_per_atom": 4.82, "band_gap_eV": 0.0, "states_at_fermi_level_per_eV_per_atom": 0.21, "unenhanced_sommerfeld_coefficient_mJ_per_K2_per_mol_of_atoms": 0.5, "density_g_per_cm3": 6.2, "volume_Å3_per_atom": 15.29, "magnetic_order": "none", "formation_energy_with_spin_orbit_eV_per_atom": -0.486, "band_gap_with_spin_orbit_eV": 0.0, "states_at_fermi_level_with_spin_orbit_per_eV_per_atom": 0.21, "dimensions_of_bonding": 3, "is_polar": false, "nearest_neighbours_Å": {"Al–Al": 2.42, "Al–Si": 2.53, "Ir–Al": 2.53}, "neighbours": {"Ir": "10 Al at 2.53 to 2.70 Å", "Al1": "2 Ir at 2.67 Å, 2 Si at 2.74 Å and 9 Al (7 at 2.84 to 2.93 and 2 at 3.29 Å)", "Al2": "6 Al (2 at 2.42, 2 at 2.90 and 2 at 3.01 Å), 2 Si at 2.53 and 3.08 Å and 2 Ir at 2.53 Å", "Al3": "9 Al (2 at 2.52 to 2.57 and 7 at 2.91 to 3.29 Å), 3 Ir (1 at 2.58, 1 at 2.67 and 1 at 2.70 Å) and 1 Si at 2.90 Å", "Si": "12 Al at 2.53 to 3.08 Å [distorted icosahedron]"}, "lowest_mixture_of_other_formulas": [{"formula": "Ir2Al9", "space_group": "P2_1/c", "share_of_atoms": 0.667, "formation_energy_eV_per_atom": -0.549, "structure_is_from": "the Materials Project"}, {"formula": "IrAl3", "space_group": "P6_3/mmc", "share_of_atoms": 0.242, "formation_energy_eV_per_atom": -0.742, "structure_is_from": "the Materials Project"}, {"formula": "Si", "share_of_atoms": 0.091}], "energy_above_that_mixture_meV_per_atom": 54}, "notes_on_the_results": {"notes": ["The relaxed crystal is itself among the listed phases, one from Alexandria.", "No moments survive from a start with parallel spins."]}, "run_times": {"relaxation_and_ground_state": ["The learned potential PET-MAD, first guess at the structure, which DFT may not use (11 atoms): 13 s on 4 vCPUs (AMD EPYC).", "r²SCAN single point, 2 runs (11 atoms): 7 s (60 k-points, spin-polarised) and 9 s (192 k-points, light settings) on 4 vCPUs (AMD EPYC).", "r²SCAN single point, 2 runs (11 atoms): 5 s (192 k-points, spin-polarised, light settings) and 7 s (540 k-points) on 16 vCPUs (AMD EPYC).", "r²SCAN relaxation, 2 runs (11 atoms, 5 steps): 8 s (240 k-points) and 16 s (540 k-points) on 16 vCPUs (AMD EPYC).", "r²SCAN single point with band energies (11 atoms, 288 k-points, bands at 348 k-points): 9 s on 16 vCPUs (AMD EPYC).", "r²SCAN single point with density of states (11 atoms, 144 k-points, 1,152-point k-mesh for the density of states): 8 s on 16 vCPUs (AMD EPYC).", "r²SCAN+SOC single point with density of states (11 atoms, 144 k-points, 1,152-point k-mesh for the density of states): 22 s on 16 vCPUs (AMD EPYC).", "Together these used 22 vCPU-minutes."]}}